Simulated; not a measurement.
{"formula": "CsK2LaI6", "space_group": "R3", "property": "relaxed structure and formation energy", "method": {"name": "r²SCAN+rVV10", "program": "our DFT code"}, "notes": ["A learned potential took the relaxation's first steps, and DFT finished it. No distortion of lower symmetry was looked for, except any that an order of spins or orbitals brings, so the crystal may be unstable against one.", "The values with spin–orbit coupling rest on a further run, with no atom moved. All the others leave it out. In our tests on six compounds, our DFT code and VASP differed by 0.01 eV per atom on average in the coupling's effect on the formation energy.", "The hull is built from a list of measured and predicted phases of these elements, in the same method. Most of those were relaxed by a learned potential and then loosely by DFT, which in a few left the potential's cell as it was.", "A label such as K1 counts that element's sites, in the structure's order.", "The formation energy is relative to bcc Cs, bcc K, double hcp La and solid I₂.", "Our list of phases has no other structure of this formula, so none was compared.", "The gap of a halide in r²SCAN+rVV10 is typically 25 to 35% too narrow, by our tests.", "With spin–orbit coupling a gap in r²SCAN+rVV10 is usually too narrow, so it needn't be nearer the real one than the gap without."], "values": {"formation_energy_eV_per_atom": -1.699, "energy_above_hull_meV_per_atom": 66, "cohesive_energy_eV_per_atom": 3.26, "band_gap_eV": 3.69, "gap_is_direct": true, "least_direct_gap_eV": 3.69, "density_g_per_cm3": 3.65, "volume_Å3_per_atom": 50.54, "magnetic_order": "none", "formation_energy_with_spin_orbit_eV_per_atom": -1.684, "band_gap_with_spin_orbit_eV": 3.36, "least_direct_gap_with_spin_orbit_eV": 3.36, "dimensions_of_bonding": 3, "is_polar": true, "nearest_neighbours_Å": {"La–I": 3.19, "K–I": 3.41, "Cs–I": 3.72}, "neighbours": {"Cs": "6 I (3 at 3.72 and 3 at 3.92 Å) [CsI₆ octahedron, angles 80 to 110°]", "K1": "6 I (3 at 3.41 and 3 at 3.50 Å) [KI₆ octahedron, angles 77 to 100°]", "K2": "6 I (3 at 3.47 and 3 at 3.54 Å) [KI₆ octahedron, angles 74 to 107°]", "La": "6 I at 3.19 Å [LaI₆ octahedron, angles 84 to 100°]", "I1": "1 La at 3.19 Å, 2 K at 3.47 and 3.50 Å and 1 Cs at 3.92 Å", "I2": "1 La at 3.19 Å, 2 K at 3.41 and 3.54 Å and 1 Cs at 3.72 Å"}, "lowest_mixture_of_other_formulas": [{"formula": "K2LaI5", "space_group": "Pnma", "share_of_atoms": 0.8, "formation_energy_eV_per_atom": -1.755, "structure_is_from": "the Materials Project"}, {"formula": "CsI", "space_group": "Pm-3m", "share_of_atoms": 0.2, "formation_energy_eV_per_atom": -1.802, "structure_is_from": "the Materials Project"}], "energy_above_that_mixture_meV_per_atom": 66}, "structure": {"cell": {"a": 8.75, "c": 22.866}, "sites": [["Cs", "3a", 0, 0, 0], ["K", "3a", 0, 0, 0.2015], ["K", "3a", 0, 0, 0.7262], ["La", "3a", 0, 0, 0.5262], ["I", "9b", 0.0445, 0.3515, 0.1156], ["I", "9b", 0.0831, 0.7205, 0.2814]], "relaxed_in": "r²SCAN+rVV10", "before_relaxation": {"source": "a calculated one from the Alexandria database", "space_group": "R3", "cell": {"a": 8.933, "c": 23.853}, "sites": [["Cs", "3a", 0, 0, 0], ["K", "3a", 0, 0, 0.1977], ["K", "3a", 0, 0, 0.713], ["La", "3a", 0, 0, 0.5154], ["I", "9b", 0.0406, 0.354, 0.1109], ["I", "9b", 0.072, 0.6954, 0.2671]]}}, "notes_on_the_results": {"notes": ["No moments survive from a start with parallel spins.", "The band gap is direct, at Γ. The conduction bands are as low at the zone-boundary point k = (0.5, 0, 0.5), to within 0.01 eV. Here k is in the reciprocal axes of the conventional cell."], "on_the_method": {"known_error": "On compounds with a large volume per atom in our tests, it missed measured formation enthalpies by 0.06 eV per atom and volumes by 1.7% on average. Its competing phases and elements may have used any of our builds. Put on one zero, their energies agreed within 0.13 meV per atom in nine of ten, but about one magnetic run in fifty ended in another state."}}, "run_times": {"relaxation_and_ground_state": ["The learned potential PET-MAD, first guess at the structure, which DFT may not use (10 atoms): 16 s on 4 vCPUs (AMD EPYC).", "Our DFT code, r²SCAN+rVV10 single point, 2 runs (10 atoms): 16 s (16 k-points) and 31 s (25 k-points, spin-polarised) on 4 vCPUs (Intel Xeon).", "Our DFT code, r²SCAN+rVV10 relaxation, 2 runs (10 atoms): 8 s (25 k-points, 6 steps) and 18 s (98 k-points, 2 steps) on 16 vCPUs (Intel Xeon).", "Our DFT code, r²SCAN+rVV10 single point with band energies, 2 runs (10 atoms, 25 k-points): 16 s (bands at 44 k-points) and 22 s (bands at 35 k-points) on 16 vCPUs (Intel Xeon).", "Our DFT code, r²SCAN+rVV10+SOC single point with band energies, 2 runs (10 atoms, 16 k-points): 25 s (with a search for the band edges over many further k-points) and 32 s (bands at 9 k-points) on 16 vCPUs (Intel Xeon).", "Together these used 36 vCPU-minutes."]}}